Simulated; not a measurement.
{"material": "amorphous Si₁O₀.₈N₀.₈ on 4H-SiC", "family": "amorphous insulators on GaN and silicon carbide", "design": {"channel": "4H-SiC", "host": "Si", "guest": null, "share": 0.4, "nitrogen": 0.5}, "what": "one cell of amorphous Si₁O₀.₈N₀.₈", "formula": "N38O39Si48", "method": "Quenched from the melt with the learned potential PET-MAD, which also gave the vibrations, and relaxed with its cell in r²SCAN (our DFT code). The gap with vibrations is from one snapshot, so its difference from the gap at rest is noisy. A gap is at Γ. It passes over one filled level for every 20 anions, and up to as many empty ones that are spread over fewer than ten atoms. The optical permittivity is from r²SCAN in VASP.", "check_against_measurements": {"summary": "Barriers for holes were compared with 18 photoemission values from three groups, mostly of simple oxides on GaN. A change of insulator within one group's values was 0.63 eV off, against 1.03 eV for predicting no change, but among the metal oxides alone it was hardly better than predicting no change. Barriers for electrons failed the same check (1.6 eV off, no better than no change), and oxynitrides, the interface's own dipole and the other properties are unchecked.", "properties": {"barrier for holes": {"bar": "missed, with an error in a change of 0.63 eV, where 0.5 was allowed and predicting no change gives 1.03", "least_change_taken_as_resolved": "0.65 eV"}}, "failed": {"barrier for electrons": "an error in a change of 1.63 eV, against a bar of 0.50 and 1.60 for predicting no change"}}, "known_limit": "Against 12 measured cases on GaN and SiC, ten of this method's conduction edges were within about 0.8 eV, as often high as low. MgO's was about 3 eV too low, and that of an oxide of Al and Ti 1.5 eV too high. So a change in the barrier for electrons between insulators was no better than predicting none.", "caveats": ["By our own rule, a cell is partly crystallised if its cations' strongest Bragg peak is over half a perfect crystal's. Glassy ones have 0.15 to 0.4 of it, and some lie between.", "The hybrid's gaps of these glasses can miss those of real films by about 2 eV either way. Silica's is 9.9 eV against a measured 8.9 (Afanas'ev and Stesmans, 2000), and MgO's barriers on GaN are 2.3 eV for holes and 0.1 for electrons, against a measured 1.2 and 2.8 (Supardan and colleagues, 2019)."], "quench_ps": 13.8, "partly_crystallised": false, "density_g_cm3": 2.484, "optical_permittivity_zz": 2.886, "gap_ev": {"r2scan": 4.011, "hse06": 4.945, "dielectric_dependent_pbe0": 6.593, "dielectric_dependent_pbe0_with_vibrations": 6.428}, "cations": {"Si": {"anions_around": 3.958, "median_bond_angstrom": 1.685}}, "largest_force_left_ev_angstrom": 0.062, "structure_from_learned_potential": {"lattice_angstrom": [[11.9, 0.0, 0.0], [0.0, 11.9, 0.0], [0.0, 0.0, 11.9]], "sites_fractional": [["Si", 0.4229, 0.1621, 0.209], ["N", 0.4489, 0.1681, 0.7201], ["O", 0.1371, 0.5528, 0.2986], ["N", 0.8399, 0.3822, 0.046], ["Si", 0.3396, 0.1031, 0.7865], ["Si", 0.3556, 0.5413, 0.0024], ["N", 0.3028, 0.5138, 0.1346], ["Si", 0.295, 0.3707, 0.5669], ["Si", 0.7669, 0.2246, 0.3318], ["Si", 0.9133, 0.1818, 0.7131], ["Si", 0.0945, 0.1045, 0.1303], ["N", 0.2026, 0.4765, 0.5295], ["N", 0.5122, 0.3402, 0.8648], ["O", 0.2015, 0.7035, 0.4418], ["O", 0.1387, 0.0888, 0.4477], ["Si", 0.195, 0.727, 0.9723], ["Si", 0.2805, 0.8121, 0.3943], ["N", 0.9955, 0.2109, 0.5985], ["Si", 0.5417, 0.9428, 0.1114], ["Si", 0.0972, 0.7362, 0.7294], ["N", 0.4053, 0.8887, 0.0872], ["Si", 0.9243, 0.283, 0.5007], ["N", 0.0386, 0.2997, 0.4195], ["N", 0.329, 0.1349, 0.3287], ["N", 0.8035, 0.0908, 0.9563], ["O", 0.8119, 0.2752, 0.6906], ["N", 0.398, 0.3539, 0.4729], ["Si", 0.4535, 0.4916, 0.4501], ["N", 0.5053, 0.5381, 0.9957], ["O", 0.9489, 0.8022, 0.0291], ["O", 0.1806, 0.8401, 0.7051], ["O", 0.7011, 0.1089, 0.3185], ["N", 0.2717, 0.2285, 0.8585], ["Si", 0.8228, 0.6789, 0.3507], ["N", 0.5165, 0.0565, 0.1998], ["O", 0.9938, 0.5267, 0.5895], ["O", 0.9355, 0.684, 0.4341], ["O", 0.1674, 0.6221, 0.693], ["N", 0.7866, 0.2715, 0.4733], ["Si", 0.5267, 0.2422, 0.9754], ["Si", 0.2928, 0.9604, 0.0199], ["O", 0.2235, 0.2517, 0.5678], ["N", 0.35, 0.5379, 0.3604], ["Si", 0.7402, 0.0051, 0.6746], ["Si", 0.8364, 0.4836, 0.9381], ["Si", 0.0151, 0.2616, 0.2849], ["O", 0.0145, 0.0029, 0.927], ["Si", 0.6836, 0.0373, 0.9188], ["Si", 0.9632, 0.6593, 0.5618], ["Si", 0.0426, 0.9113, 0.0237], ["O", 0.634, 0.8976, 0.2069], ["N", 0.4601, 0.5804, 0.5545], ["O", 0.3847, 0.794, 0.6359], ["O", 0.5845, 0.7691, 0.5478], ["O", 0.6808, 0.9775, 0.7934], ["O", 0.5898, 0.1408, 0.9209], ["Si", 0.4779, 0.3124, 0.7275], ["N", 0.8816, 0.6083, 0.9939], ["N", 0.2809, 0.7104, 0.22], ["Si", 0.615, 0.0035, 0.2953], ["Si", 0.2499, 0.0229, 0.3928], ["O", 0.4821, 0.2624, 0.2836], ["N", 0.3529, 0.3818, 0.6999], ["N", 0.1273, 0.4024, 0.7543], ["O", 0.4782, 0.1425, 0.486], ["Si", 0.8137, 0.7005, 0.0884], ["Si", 0.7206, 0.377, 0.1245], ["O", 0.9127, 0.446, 0.8317], ["Si", 0.2197, 0.5684, 0.4128], ["Si", 0.4566, 0.7195, 0.5404], ["N", 0.9746, 0.7474, 0.6623], ["N", 0.2728, 0.922, 0.4953], ["O", 0.1078, 0.1712, 0.2477], ["O", 0.6029, 0.9479, 0.4179], ["Si", 0.02, 0.358, 0.8422], ["N", 0.3523, 0.0405, 0.915], ["Si", 0.9358, 0.119, 0.943], ["N", 0.4831, 0.6687, 0.1749], ["Si", 0.534, 0.1585, 0.6074], ["Si", 0.6802, 0.4724, 0.3114], ["N", 0.5815, 0.3046, 0.6258], ["Si", 0.3755, 0.7525, 0.1142], ["Si", 0.262, 0.3688, 0.8116], ["O", 0.6173, 0.3372, 0.0371], ["O", 0.0382, 0.9795, 0.1422], ["Si", 0.5823, 0.4423, 0.9301], ["N", 0.414, 0.2184, 0.0652], ["Si", 0.2863, 0.8899, 0.6331], ["Si", 0.7109, 0.2509, 0.6028], ["O", 0.8663, 0.0559, 0.7009], ["Si", 0.671, 0.8493, 0.486], ["N", 0.0893, 0.7107, 0.8727], ["Si", 0.4153, 0.2314, 0.401], ["O", 0.0115, 0.3646, 0.1963], ["N", 0.7724, 0.5524, 0.3656], ["N", 0.3305, 0.6863, 0.9848], ["O", 0.2973, 0.4594, 0.9097], ["Si", 0.3761, 0.5931, 0.2363], ["O", 0.66, 0.5039, 0.1614], ["O", 0.2424, 0.9166, 0.301], ["Si", 0.5873, 0.6175, 0.0918], ["O", 0.8582, 0.7054, 0.2164], ["O", 0.0554, 0.383, 0.9737], ["O", 0.4088, 0.7656, 0.4141], ["N", 0.1111, 0.6461, 0.0684], ["Si", 0.9756, 0.3267, 0.0702], ["N", 0.2273, 0.0847, 0.077], ["O", 0.5574, 0.467, 0.3628], ["N", 0.6831, 0.7065, 0.0529], ["Si", 0.1207, 0.5054, 0.6458], ["O", 0.7483, 0.9043, 0.5853], ["O", 0.7505, 0.786, 0.3958], ["Si", 0.0033, 0.6768, 0.9808], ["O", 0.705, 0.4879, 0.8978], ["O", 0.612, 0.9496, 0.9972], ["N", 0.9758, 0.2179, 0.8344], ["N", 0.6683, 0.1123, 0.6099], ["Si", 0.1123, 0.2041, 0.51], ["O", 0.2992, 0.0125, 0.6957], ["Si", 0.1863, 0.6015, 0.1788], ["Si", 0.3055, 0.163, 0.9839], ["N", 0.9983, 0.1857, 0.0578], ["O", 0.8933, 0.1991, 0.2885], ["N", 0.7191, 0.3375, 0.2593], ["N", 0.183, 0.8668, 0.0064]]}, "structure_after_r2scan": {"lattice_angstrom": [[12.015, -0.047, 0.166], [-0.047, 11.73, 0.189], [0.166, 0.189, 11.885]], "sites_fractional": [["Si", 0.4235, 0.1669, 0.21], ["N", 0.4499, 0.1725, 0.7212], ["O", 0.1421, 0.5456, 0.3005], ["N", 0.8366, 0.3738, 0.0423], ["Si", 0.3407, 0.1059, 0.7889], ["Si", 0.3616, 0.5422, 0.9984], ["N", 0.3094, 0.5072, 0.1325], ["Si", 0.2958, 0.3698, 0.5681], ["Si", 0.768, 0.2239, 0.3339], ["Si", 0.909, 0.1825, 0.7143], ["Si", 0.0892, 0.099, 0.1312], ["N", 0.2043, 0.4757, 0.5291], ["N", 0.516, 0.3458, 0.8614], ["O", 0.2002, 0.7035, 0.4402], ["O", 0.1357, 0.0904, 0.4513], ["Si", 0.1972, 0.7236, 0.9689], ["Si", 0.2807, 0.8167, 0.4035], ["N", 0.9929, 0.2168, 0.5991], ["Si", 0.5359, 0.9438, 0.1168], ["Si", 0.0967, 0.7365, 0.7293], ["N", 0.401, 0.8918, 0.0911], ["Si", 0.9251, 0.2859, 0.4967], ["N", 0.0414, 0.3025, 0.4152], ["N", 0.3283, 0.1399, 0.3309], ["N", 0.8007, 0.082, 0.9562], ["O", 0.8078, 0.2763, 0.6926], ["N", 0.3993, 0.3545, 0.4734], ["Si", 0.4548, 0.4947, 0.4491], ["N", 0.5107, 0.5444, 0.9896], ["O", 0.9514, 0.7929, 0.0318], ["O", 0.1794, 0.8444, 0.7108], ["O", 0.7018, 0.1079, 0.316], ["N", 0.2731, 0.2309, 0.8603], ["Si", 0.8221, 0.6782, 0.3518], ["N", 0.515, 0.0591, 0.2031], ["O", 0.9978, 0.528, 0.5887], ["O", 0.9321, 0.6858, 0.4349], ["O", 0.1686, 0.6257, 0.6875], ["N", 0.7885, 0.2731, 0.4729], ["Si", 0.5263, 0.2443, 0.9734], ["Si", 0.2895, 0.9592, 0.0229], ["O", 0.222, 0.2498, 0.5692], ["N", 0.3536, 0.5419, 0.3605], ["Si", 0.7368, 0.0049, 0.6743], ["Si", 0.8384, 0.481, 0.9353], ["Si", 0.0163, 0.2608, 0.2838], ["O", 0.0112, 0.9976, 0.9291], ["Si", 0.6801, 0.0348, 0.9192], ["Si", 0.9653, 0.6622, 0.5611], ["Si", 0.0431, 0.9056, 0.0264], ["O", 0.6268, 0.8959, 0.2108], ["N", 0.4578, 0.5781, 0.5562], ["O", 0.3818, 0.794, 0.6397], ["O", 0.581, 0.7677, 0.5546], ["O", 0.6761, 0.9761, 0.7949], ["O", 0.5921, 0.1439, 0.9211], ["Si", 0.479, 0.3186, 0.725], ["N", 0.8844, 0.601, 0.998], ["N", 0.2817, 0.7044, 0.2127], ["Si", 0.6128, 0.0037, 0.2964], ["Si", 0.2472, 0.0269, 0.3959], ["O", 0.4827, 0.2681, 0.2811], ["N", 0.3533, 0.3839, 0.6984], ["N", 0.1303, 0.4034, 0.755], ["O", 0.4795, 0.144, 0.4861], ["Si", 0.8206, 0.7035, 0.0871], ["Si", 0.7171, 0.3748, 0.1229], ["O", 0.916, 0.4469, 0.8281], ["Si", 0.2224, 0.5679, 0.4108], ["Si", 0.4541, 0.7193, 0.5443], ["N", 0.9779, 0.749, 0.661], ["N", 0.2717, 0.926, 0.5007], ["O", 0.1043, 0.1661, 0.2464], ["O", 0.6016, 0.9475, 0.4214], ["Si", 0.02, 0.3558, 0.8402], ["N", 0.352, 0.0415, 0.9175], ["Si", 0.9318, 0.1131, 0.9449], ["N", 0.4849, 0.6698, 0.1669], ["Si", 0.5343, 0.1627, 0.6062], ["Si", 0.6818, 0.4737, 0.3085], ["N", 0.5828, 0.31, 0.6217], ["Si", 0.3754, 0.7516, 0.1086], ["Si", 0.2632, 0.373, 0.812], ["O", 0.6148, 0.338, 0.0366], ["O", 0.036, 0.9702, 0.1453], ["Si", 0.5861, 0.4475, 0.9252], ["N", 0.412, 0.2191, 0.0647], ["Si", 0.2869, 0.8932, 0.6384], ["Si", 0.7113, 0.2545, 0.6031], ["O", 0.8615, 0.0555, 0.6989], ["Si", 0.6696, 0.848, 0.4894], ["N", 0.0918, 0.7056, 0.8729], ["Si", 0.4161, 0.234, 0.401], ["O", 0.0105, 0.363, 0.1898], ["N", 0.7762, 0.547, 0.3649], ["N", 0.3331, 0.6886, 0.9794], ["O", 0.3009, 0.4634, 0.907], ["Si", 0.3792, 0.59, 0.2312], ["O", 0.662, 0.5051, 0.1571], ["O", 0.2424, 0.9186, 0.3072], ["Si", 0.5923, 0.6233, 0.0849], ["O", 0.8571, 0.7101, 0.2172], ["O", 0.053, 0.3787, 0.9708], ["O", 0.4075, 0.7706, 0.419], ["N", 0.1157, 0.6355, 0.0675], ["Si", 0.9705, 0.321, 0.0685], ["N", 0.2214, 0.0823, 0.0768], ["O", 0.5584, 0.474, 0.3595], ["N", 0.6921, 0.7124, 0.0503], ["Si", 0.1229, 0.5071, 0.6443], ["O", 0.7452, 0.9029, 0.5869], ["O", 0.7474, 0.783, 0.3993], ["Si", 0.0081, 0.665, 0.9837], ["O", 0.7102, 0.4904, 0.8935], ["O", 0.605, 0.9482, 0.0004], ["N", 0.972, 0.2153, 0.8341], ["N", 0.6666, 0.1143, 0.61], ["Si", 0.1109, 0.2076, 0.5114], ["O", 0.3027, 0.0155, 0.6991], ["Si", 0.1915, 0.5933, 0.1772], ["Si", 0.3048, 0.1637, 0.986], ["N", 0.9915, 0.178, 0.0597], ["O", 0.8946, 0.1983, 0.2936], ["N", 0.7178, 0.3367, 0.2593], ["N", 0.1819, 0.8633, 0.0062]]}, "run_times": ["r²SCAN and HSE06 on the channel's crystal in our DFT code (8 atoms): 8 s on 16 vCPUs (Intel Xeon).", "melt, quench and vibrations of the glass with PET-MAD, 6 runs (125 atoms): 1,807 to 3,124 s each on 4 vCPUs (AMD EPYC).", "r²SCAN relaxation of the glass in our DFT code, 5 runs (125 atoms): 89 to 434 s each on 16 vCPUs (AMD EPYC).", "levels of the glass in our DFT code, once with HSE06 and twice with dielectric-dependent PBE0, 5 runs (125 atoms): 281 to 481 s each on 16 vCPUs (AMD EPYC, Intel Xeon).", "r²SCAN relaxation of the glass in our DFT code, with no result: 279 s on 16 vCPUs (AMD EPYC).", "melt and quench of the insulator on the channel with PET-MAD, 10 runs (297 atoms): 744 to 2,793 s each on 16 vCPUs (AMD EPYC, Intel Xeon).", "r²SCAN relaxation of the stack in our DFT code, 10 runs (393 atoms): 163 to 406 s each on 16 vCPUs (AMD EPYC, Intel Xeon)."]}